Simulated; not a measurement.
{"formula": "Ag2CuPtO4", "space_group": "P2/m", "property": "lattice thermal conductivity", "of": {"temperature_K": 600}, "method": {"name": "the phonons' Boltzmann equation with three-phonon, four-phonon and isotope scattering but none by spins, and wave-like tunnelling between branches, on forces from r²SCAN", "program": "The DFT code, phono3py 4.13 and FourPhonon 1.3, with our own scripts for the force constants", "known_error": "In our tests near 300 K, some in PBEsol, crystals that were too anharmonic for this method or had imaginary modes came out at 0.3 to 4 times the measured value."}, "notes": ["The crystal is taken as perfectly ordered, and any mixing of its elements on one kind of site, as in a solid solution, would usually lower the conductivity, and greatly if their masses differ widely.", "The forces are those of the antiferromagnetic state that was calculated, at 0 K. Heat that the spins carry is left out, and so is their scattering of phonons. That scattering would lower the lattice's part, above all where the spins are disordered. In our test at 300 K, MnF₂, MnO and MnTe, and NiO and Fe₂O₃ with a U, came out at 0.7 to 1.4 times their measured conductivities, but Cr₂O₃ at 3.4 times.", "An element's sites are numbered in the order in which the structure lists them.", "Wavevectors q are in the reciprocal axes of the conventional cell.", "The values leave out spin–orbit coupling.", "The remaining notes are on the crystal's structure and ground state.", "r²SCAN can choose the wrong magnetic order, or give one to a crystal that really has none."], "caution": "Some of these results are doubtful; see the notes after them.", "structure": {"cell": {"a": 6.395, "b": 3, "c": 6.293, "beta": 119.45}, "sites": [["Ag", "1a", 0, 0, 0], ["Ag", "1d", 0.5, 0, 0], ["Cu", "1c", 0, 0, 0.5], ["Pt", "1h", 0.5, 0.5, 0.5], ["O", "2m", 0.3675, 0, 0.2578], ["O", "2n", 0.2085, 0.5, 0.5423]], "relaxed_in": "r²SCAN", "starting_structure": "a calculated one, made by putting other elements into a structure from the Materials Project or the Crystallography Open Database and relaxing it with the learned potential PET-OMat"}, "values": {"conductivity_W_per_m_K": null}, "ground_state": {"method": "r²SCAN", "program": "dft", "energy_above_hull_meV_per_atom": 0, "magnetic_order": "antiferromagnetic"}, "notes_on_the_results": {"notes": ["The conductivity isn't settled, since at 600 K the calculated widths of its phonons are on average 11.7% of their frequencies, and we trust this perturbation theory only up to 8%. Without four-phonon scattering, whose calculated rates are unsure once they are so high, the mean width would be 5.2%. The fitted force constants give no imaginary phonon.", "The solution itself came to 2.09 W/(m K), as a mean over directions. That and the figures below may be far off, and count as no values. In our tests, crystals that were too anharmonic mostly came out at 0.4 to 0.9 times their measured conductivities, but CuI at 4 times. The force constants were fitted to the forces in 86 randomly displaced supercells, with Born charges found by perturbation theory with PBEsol+U, on the crystal as relaxed in that, with a U of 7 eV on Cu.", "By direction, the solution came to 2.31 W/(m K) along a, 3.03 along b and 1.16 along c, and its principal values are 0.91, 2.32 and 3.03. The lowest lies 5° from the normal to a and b.", "The heat capacity is 2.95 MJ/(m³ K). In displacements as large as classical thermal motion's, the cubic forces are 21% of the harmonic ones. The strongest bonds set that figure, which says little of a loosely held atom. Over all the modes, most of which carry little heat, the phonons' widths are on average 11.7% of their frequencies, and would be 5.2% without four-phonon scattering. Four-phonon collisions make 36% of the scattering of those that carry the heat.", "Half of the heat is carried by phonons below 130 cm⁻¹, and nine tenths below 397, in a spectrum that reaches 681. Half is carried by free paths of over 2.5 nm, in modes that hold 6.3% of the heat capacity. Half is carried by phonons that are faster than 2.5 km/s, and half by those that live longer than 1.00 ps. These medians follow whichever modes still carry the heat, so more scattering can raise them. Those figures are of the mean over directions. In the worst one, half of the heat is carried by modes that hold 2.9% of the heat capacity, and the carriers' velocities have a median component that way of 1.3 km/s, and their lifetimes a median of 0.95 ps. In the best, those are 3.9%, 2.2 km/s and 1.0 ps.", "By frequency, in steps of 100 cm⁻¹ from zero, the shares of the heat are 30, 45, 14, 1, 4 and 5%, with 2% above 600. By branch, counted from the lowest at each wavevector, the first 6 carry 4, 6, 2, 2, 4 and 10%, and the other 18 together 72%.", "These are the 8 modes with the largest shares of the heat on this mesh of 1,377 wavevectors, each with its number of equivalent wavevectors, its frequency, speed and lifetime, and their joint share: branch 2 at q = (1/9, 0, 0), ×2, 14 cm⁻¹, 2.1 km/s, 30 ps, 0.8%; branch 1 at q = (0, 0, 1/9), ×2, 7 cm⁻¹, 1.1 km/s, 110 ps, 0.8%; branch 1 at q = (1/9, 0, −1/9), ×2, 14 cm⁻¹, 2.2 km/s, 24 ps, 0.7%; branch 1 at q = (0, 1/17, 0), ×2, 7 cm⁻¹, 1.2 km/s, 59 ps, 0.6%; branch 2 at q = (0, 1/17, 0), ×2, 15 cm⁻¹, 2.0 km/s, 18 ps, 0.5%; branch 2 at q = (1/9, 0, −1/9), ×2, 16 cm⁻¹, 2.3 km/s, 12 ps, 0.4%; branch 6 at q = (2/9, 2/17, −5/9), ×4, 90 cm⁻¹, 4.2 km/s, 2.8 ps, 0.4%; branch 8 at q = (2/9, 3/17, 0), ×4, 142 cm⁻¹, 4.9 km/s, 2.0 ps, 0.4%. The modes nearest Γ also stand for the longer waves that the mesh misses, so their shares, and those of the lowest frequencies, depend on the mesh. The four-phonon rates are sampled at random, so the lifetime and share of a mode that is scattered mostly that way can be far off.", "It would be 66% higher without four-phonon scattering, the same with one isotope of each element, and 2% lower by relaxation times, which treat every collision as resisting the flow. Tunnelling between modes gives 18% of it, or 0.37 W/(m K), which is left out of the shares of the heat above. Our own correction for the longest sound waves, which phono3py's mesh samples poorly, gives 2% of the conductivity. In grains of 100 nm, whose walls scatter every phonon, it is 2.00 W/(m K), or 96% as much. That includes 0.37 W/(m K) of tunnelling, which was calculated again with the walls' scattering added to the modes' widths. Of the heat in those grains, tunnelling aside, half is carried below 134 cm⁻¹ and nine tenths below 410, and the lowest three branches carry 11%. With tunnelling, the conductivity within such a grain is 2.20 W/(m K) along a, 2.92 along b and 1.10 along c. Tunnelling isn't calculated again for the mean values without four-phonon scattering and with one isotope of each element, but is held at 0.37 W/(m K).", "By the fitted force constants, the lowest optical mode at Γ is 34 cm⁻¹, with 82% of its kinetic energy on Ag (67% on Ag2 and 16% on Ag1) and 13% on Pt; and the lowest mode of the waves that double the cell, at q = (0, 1/2, 0), is 12 cm⁻¹, with 99% of its kinetic energy on Ag (80% on Ag2 and 19% on Ag1). Under 40 cm⁻¹ the fit can be off by tens of cm⁻¹, and can hide a weak instability. A mode can be low because its atoms are heavy, so these shares needn't show which atom is held most loosely.", "At 600 K its phonons are strongly damped. Heat then also shifts their frequencies, which is left out, and can change the value by a third or more.", "In its harmonic spectrum, by frozen waves, a mode at Γ or on the zone's boundary is too soft, beside the calculation's noise, to be sure of its frequency or that it's real.", "The remaining notes are on the crystal's structure and ground state.", "Without a U, the gap in r²SCAN of a compound with moments on an open d shell can be several times too narrow."]}, "run_times": {"this_property": ["Drawing of randomly displaced supercells: 2 s on 4 vCPUs (AMD EPYC).", "r²SCAN single point, 90 runs (spin-polarised): from 12 s (48 atoms, 9 k-points) to 85 s (80 atoms, 16 k-points) on 16 vCPUs (AMD EPYC), summing to 57 min.", "PBEsol+U single point, 4 runs (16 atoms, spin-polarised): from 9 s (3×3×3 k-mesh, light settings) to 17 s (48 k-points) on 4 vCPUs (AMD EPYC), summing to 51 s.", "PBEsol+U single point, 2 runs (16 atoms, spin-polarised): 15 s (6×6×6 k-mesh) and 15 s (180 k-points) on 16 vCPUs (AMD EPYC).", "PBEsol+U search for the lowest filling of the orbitals, 2 runs (16 atoms, 16 k-points, spin-polarised, light settings): 9 to 11 s each on 4 vCPUs (AMD EPYC).", "PBEsol+U relaxation (16 atoms, 96 k-points, spin-polarised, 7 steps): 23 s on 16 vCPUs (AMD EPYC).", "PBEsol+U single point with band energies, 3 runs (16 atoms, 180 k-points, spin-polarised): from 15 s (bands at 36 k-points) to 26 s (bands at 195 k-points) on 16 vCPUs (AMD EPYC), summing to 56 s.", "PBEsol+U DFPT permittivity and Born charges with their ground state (16 atoms, 120 k-points, further k-points of its own for the field's response, spin-polarised): 2.1 min on 16 vCPUs (AMD EPYC).", "phono3py and FourPhonon, phonon Boltzmann transport with three-phonon scattering and randomly sampled four-phonon processes, after a fit of force constants to given forces (8 atoms, 1,377 three-phonon q-points): 8.4 min on 16 vCPUs (AMD EPYC).", "Together these used 19 vCPU-hours."]}}